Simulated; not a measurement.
{"series": "Guests making the same hops into vacancies of amorphous WSi₂, in which only the guest changes", "guest": "Y", "host": "amorphous WSi₂", "what": "One Y atom on a site of W, hopping into a vacancy of that site's element beside it. A real glass needn't diffuse by vacancies, which can close up, above all when it's warm.", "method": "Plane-wave PAW DFT in our DFT code, in neutral cells at the host's own lattice, with a Gaussian smearing of 0.1 eV and no vibrational terms. r²SCAN relaxed the atoms to about 0.025 eV/Å, and ran climbing-image elastic bands to 0.06, at the one k-point (¼, ¼, ¼) and without the program's default test that a top has only one unstable direction. Its energies are single points with a search for lower electronic states, on a shifted 2×2×2 mesh, with a smooth cutoff centred on 510 eV, and are extrapolated to no smearing. PBEsol and RPBE have the same structures, scaled to the host's volume in that functional, with no relaxation or search of their own, so a very low barrier can come out negative. They start from r²SCAN's state, or for a foreign guest from V to Ni afresh, with a moment on it.", "search": "The learned potential PET-MAD-S 1.6 tried 24 random vacancies, each with up to three of its nearest like atoms. 23 stayed open at both ends of a hop with a barrier, and each took its easiest such hop. r²SCAN ran 12 of them for the host's own atom, and these are among those that it confirmed. So they aren't a fair sample of all its sites, and probably favour that atom over a guest. A guest starts from that atom's band. The potential also relaxed three bowed paths for it, and r²SCAN ran the lowest that went another way, if that was about as low. Other neighbours' hops, and the vacancy's way back round the guest, weren't tried.", "definitions": "The substitution energy is that of exchanging a host atom for the guest, with both elements as reservoirs. It and the binding count from any lower state to which the host relaxed once its atom was put back (host_settled_by_eV). A vacancy's formation energy is against its own element too. The binding is positive where the guest makes the vacancy cheaper to form. The barrier is the path's top over its start. The activation over the host's own atom is the guest's barrier, less that atom's on the same hop and less the binding. An element's reference is its crystal, relaxed in each functional: hexagonal close-packed Y (μB an atom: 0.7 in r²SCAN, though the real metal is no magnet); body-centred cubic W. A rate is (kT/h) exp(−barrier/kT), with that prefactor assumed, for a guest that is already at the start. It ignores the hop back, and so is no rate of diffusion. Neighbours lie within 0.45 Å of the sum of the two covalent radii. Charges and volumes are Bader's, and are null where the program warned of unstable basins at or beside the guest, and for Be, whose charges proved erratic. Moments are Hirshfeld's, and in a host that is otherwise no magnet a small one on the cell alone may be an artefact. atoms_near lists those within 3.6 Å of the guest, by their x, y and z from it in Å. band is at the one k-point, and gives each image's distance of the guest from its start in Å, and its energy in eV. Of the other bands, an unfinished one was usually stopped as too high, so its top is no saddle, and one to no well ends under 0.05 eV below its top. band's_warnings are the program's own codes. estimated_change_at_a_relaxed_volume_eV comes from the pressures and the bulk modulus, and isn't included in any value.", "lab_check": "This sort of host hasn't been checked. In metallic glasses, changes between guests in the main method's mean activation over the host's own atom missed those in measured activation energies of diffusion by 105% of their size.", "known_errors": "Sites differ, and one guest's barriers in one host scatter by a median 60% of their mean. A missed path leaves a barrier too high. Twice as many bowed paths from another seed moved 48 barriers by a mean of 0.000 eV (0.0% of their mean size). Going from the one k-point to the mesh moved 1309 barriers of voids and vacancies by a mean of 0.05 eV (5% of their mean size), and a 3×3×3 mesh then moved 16 voids' barriers by a mean of 0.02 eV (1% of their mean size). VASP's r²SCAN, on the same structures, differed from 23 barriers by a mean of 0.005 eV (0.5% of their mean size). The test of a top's order left 13 voids' barriers unchanged, 12 of them in metallic glasses. Three more, in trial cells of nitrides, gave no comparison, as the repeat found a lower start. No larger cell was tried.", "the_host": {"cells": "3 periodic cells with no surface, chosen from four or five for a low energy and no strong Bragg peak, though so small a cell can be partly ordered or demixed. Learned potentials quenched them from the melt (NEP89, under 1 GPa, at about 2 and 10 K/ps). The learned PET-MAD-S 1.6 annealed each briefly and kept whichever of 580 or more local disturbances, swaps of unlike atoms among them, lowered it, and r²SCAN relaxed it to about zero stress. Such a glass can still settle further, and a deposited film can be more porous, less pure or crystalline.", "atoms_in_a_cell": {"Si": 72, "W": 36}, "in_r²SCAN_without_spin": {"density_g_cm3": 9.02, "one_cell's_rough_bulk_modulus_GPa": 180, "states_at_the_Fermi_level_per_eV_and_atom": 0.32, "mean_Bader_charges_e": {"Si": -0.1, "W": 0.2}}}, "over_the_hops": {"on_W_sites": {"substitution_energy_eV": {"count": 4, "mean": {"r²SCAN": 0.35, "PBEsol": 0.26, "RPBE": 0.27}, "r²SCAN's_range": [-0.22, 0.82], "r²SCAN's_standard_error": 0.21, "methods'_agreement_beyond_0.05_eV": {"on_each_member's_sign": {"agree": 4, "disagree": 0}, "on_each_pair's_order": {"agree": 5, "disagree": 0, "too_close_to_tell": 1}}}, "binding_to_the_vacancy_eV": null, "barrier_eV": {"count": 3, "mean": {"r²SCAN": 0.65, "PBEsol": 0.46, "RPBE": 0.47}, "r²SCAN's_range": [0.07, 1.34], "r²SCAN's_standard_error": 0.37, "methods'_agreement_beyond_0.05_eV": {"on_each_member's_sign": {"agree": 2, "disagree": 1}, "on_each_pair's_order": {"agree": 3, "disagree": 0}}}, "activation_over_the_host's_own_atom_eV": null}}, "hops": [{"hop": 1, "cell": 1, "between_sites_of": "W", "left_the_site": "With no vacancy beside it, the guest slid 1.4 Å off the site.", "no_binding": "The guest's places with and without the vacancy are 1.7 Å apart, so the difference between two sites might count as binding.", "barrier_eV": {"r²SCAN": 0.07, "PBEsol": -0.1, "RPBE": 0.0}, "end_over_start_eV": {"r²SCAN": -0.93, "PBEsol": -0.91, "RPBE": -0.71}, "substitution_energy_eV": {"r²SCAN": 0.42, "PBEsol": 0.33, "RPBE": 0.28}, "barrier_of_the_host's_own_atom_eV": {"r²SCAN": 3.1, "PBEsol": 2.87, "RPBE": 2.85}, "vacancy's_formation_energy_with_no_guest_eV": {"PBEsol": 0.67, "RPBE": 0.39}, "log10_of_the_hop's_rate_per_s": {"100 °C": {"r²SCAN": 12.0, "PBEsol": 12.9, "RPBE": 12.9, "spread": 0.9}, "400 °C": {"r²SCAN": 12.6, "PBEsol": 13.1, "RPBE": 13.1, "spread": 0.5}}, "in_r²SCAN": {"with_no_vacancy": {"distance_from_the_site_Å": 1.4, "neighbours": {"Si": {"count": 10, "shortest_Å": 2.78, "mean_Å": 3.01}, "W": {"count": 5, "shortest_Å": 3.36, "mean_Å": 3.54}}, "charge_e": 1.6, "volume_Å³": 14.5, "moment_μB": 0.0}, "at_the_start": {"neighbours": {"Si": {"count": 9, "shortest_Å": 2.69, "mean_Å": 2.85}, "W": {"count": 1, "shortest_Å": 3.6, "mean_Å": 3.6}}, "charge_e": 1.51, "volume_Å³": 14.7, "moment_μB": 0.0, "atoms_near": "Si 1.95 1.31 1.31; Si -0.88 -2.48 -0.91; Si -0.74 0.73 -2.61; Si -1.59 1.87 1.42; Si 1.03 -2.46 1.00; Si -1.87 -1.08 1.87; Si -2.61 0.78 -1.00; Si 0.36 2.56 -1.36; Si 2.28 0.93 -1.71; Si 3.07 -1.31 1.27; Si 0.54 -1.13 -3.37"}, "at_the_top": {"neighbours": {"Si": {"count": 10, "shortest_Å": 2.71, "mean_Å": 2.88}, "W": {"count": 2, "shortest_Å": 3.76, "mean_Å": 3.85}}, "charge_e": 1.49, "volume_Å³": 14.5, "moment_μB": 0.0}, "moving_most_across_the_top": "Si, 2.9 Å from the guest", "at_the_end": {"neighbours": {"Si": {"count": 10, "shortest_Å": 2.76, "mean_Å": 2.96}, "W": {"count": 3, "shortest_Å": 3.25, "mean_Å": 3.45}}, "charge_e": 1.58, "volume_Å³": 14.6, "moment_μB": 0.0}, "jump_Å": 1.57, "neighbours_left_behind": 4, "other_atoms_that_moved_over_1_Å": ["Si 2.4", "Si 1.6", "Si 1.3", "Si 1.2", "Si 1.0"], "band": [[0.0, 0.0], [0.4, 0.13], [0.8, 0.07], [1.3, -0.16], [1.7, -0.37], [1.8, -0.42], [1.8, -0.45], [1.7, -0.46], [1.5, -0.89], [1.5, -0.64], [1.6, -0.88]], "band's_warnings": ["neb_end_point"], "moved_with_spin": false, "rise_in_the_cell's_pressure_from_start_to_top_GPa": -0.4, "estimated_change_at_a_relaxed_volume_eV": {"barrier": 0.04}}, "notes_on_the_results": {"doubts": ["At the end, a host atom lies over 1 Å from its place in the hop of the host's own atom."]}}, {"hop": 2, "cell": 1, "between_sites_of": "W", "no_binding": "The guest's places with and without the vacancy are 1.6 Å apart, so the difference between two sites might count as binding.", "doubts": ["At the start, the guest lies over 1 Å from its place in the hop of the host's own atom."], "barrier_eV": {"r²SCAN": 0.54, "PBEsol": 0.26, "RPBE": 0.33}, "end_over_start_eV": {"r²SCAN": -0.28, "PBEsol": -0.8, "RPBE": -0.5}, "substitution_energy_eV": {"r²SCAN": 0.82, "PBEsol": 0.76, "RPBE": 0.75}, "barrier_of_the_host's_own_atom_eV": {"r²SCAN": 2.32, "PBEsol": 2.43, "RPBE": 2.23}, "vacancy's_formation_energy_with_no_guest_eV": {"r²SCAN": 2.34, "PBEsol": 2.19, "RPBE": 1.98}, "log10_of_the_hop's_rate_per_s": {"100 °C": {"r²SCAN": 5.6, "PBEsol": 9.4, "RPBE": 8.4, "spread": 3.8}, "400 °C": {"r²SCAN": 9.1, "PBEsol": 11.2, "RPBE": 10.7, "spread": 2.1}}, "in_r²SCAN": {"with_no_vacancy": {"distance_from_the_site_Å": 0.5, "neighbours": {"Si": {"count": 8, "shortest_Å": 2.62, "mean_Å": 2.84}, "W": {"count": 7, "shortest_Å": 2.86, "mean_Å": 3.32}}, "charge_e": 1.45, "volume_Å³": 13.0, "moment_μB": 0.0}, "at_the_start": {"neighbours": {"Si": {"count": 10, "shortest_Å": 2.78, "mean_Å": 3.04}, "W": {"count": 3, "shortest_Å": 3.27, "mean_Å": 3.36}}, "charge_e": 1.68, "volume_Å³": 15.1, "moment_μB": 0.0, "atoms_near": "Si 1.07 -1.53 -2.06; Si -2.25 -0.18 1.78; Si 2.24 -1.89 0.08; Si 0.08 -0.47 2.94; Si -0.22 2.98 -0.22; Si 2.12 2.11 -0.64; Si -2.52 -1.79 0.07; Si -1.98 1.70 -1.75; Si -0.13 1.13 -3.05; W 2.43 -0.40 2.16; Si -1.18 -2.26 -2.05; W -2.42 2.10 0.75; W 2.26 0.60 -2.64; Si -3.44 0.30 -0.74"}, "at_the_top": {"neighbours": {"Si": {"count": 10, "shortest_Å": 2.68, "mean_Å": 2.89}, "W": {"count": 1, "shortest_Å": 3.27, "mean_Å": 3.27}}, "charge_e": 1.53, "volume_Å³": 14.6, "moment_μB": 0.0, "atoms_near": "Si 2.26 1.21 -0.79; Si -2.68 -0.54 -0.38; Si -2.22 1.17 1.32; Si 1.21 -0.01 -2.56; Si 0.16 1.10 2.64; Si 2.15 -1.59 1.28; Si -1.04 -0.82 -2.68; Si -0.21 -1.62 2.51; Si -1.23 -2.71 -0.43; Si 0.99 -2.50 -1.39; W 2.50 1.17 1.75"}, "moving_most_across_the_top": "Si, 3.0 Å from the guest", "at_the_end": {"neighbours": {"Si": {"count": 11, "shortest_Å": 2.75, "mean_Å": 2.96}, "W": {"count": 2, "shortest_Å": 3.29, "mean_Å": 3.59}}, "charge_e": 1.56, "volume_Å³": 14.4, "moment_μB": 0.0}, "jump_Å": 2.21, "neighbours_left_behind": 5, "other_atoms_that_moved_over_1_Å": ["Si 2.0", "Si 1.9", "Si 1.4", "Si 1.3", "Si 1.2"], "band": [[0.0, 0.0], [0.2, 0.05], [0.2, 0.27], [0.4, 0.73], [0.8, 0.75], [1.3, 0.67], [1.5, 0.8], [1.9, 0.69], [2.5, 0.49], [2.4, 0.52], [2.2, -0.21]], "other_bands'_tops_eV": ["1.21"], "moved_with_spin": false, "rise_in_the_cell's_pressure_from_start_to_top_GPa": 0.74, "estimated_change_at_a_relaxed_volume_eV": {"barrier": -0.06}}, "notes_on_the_results": {"doubts": ["At the end, a host atom lies over 1 Å from its place in the hop of the host's own atom."]}}, {"hop": 3, "cell": 2, "between_sites_of": "W", "no_barrier": "From both sites the guest relaxed to within 1 Å of one place, so it makes no hop between them.", "no_binding": "The guest's places with and without the vacancy are 1.5 Å apart, so the difference between two sites might count as binding.", "doubts": ["At the start, the guest lies over 1 Å from its place in the hop of the host's own atom."], "substitution_energy_eV": {"r²SCAN": -0.22, "PBEsol": -0.32, "RPBE": -0.22}, "barrier_of_the_host's_own_atom_eV": {"r²SCAN": 1.42, "PBEsol": 1.6, "RPBE": 1.46}, "vacancy's_formation_energy_with_no_guest_eV": {"PBEsol": 1.51, "RPBE": 1.26}, "in_r²SCAN": {"with_no_vacancy": {"distance_from_the_site_Å": 0.2, "neighbours": {"Si": {"count": 7, "shortest_Å": 2.69, "mean_Å": 2.85}, "W": {"count": 6, "shortest_Å": 2.91, "mean_Å": 3.12}}, "charge_e": 1.48, "volume_Å³": 13.2, "moment_μB": 0.0}, "at_the_start": {"neighbours": {"Si": {"count": 11, "shortest_Å": 2.76, "mean_Å": 3.13}, "W": {"count": 5, "shortest_Å": 3.35, "mean_Å": 3.58}}, "charge_e": 1.66, "volume_Å³": 15.3, "moment_μB": 0.0, "atoms_near": "Si -1.55 -2.06 0.98; Si 0.11 1.10 -2.60; Si 2.38 1.18 1.24; Si -0.99 0.66 2.71; Si -2.87 1.06 -0.41; Si 2.54 -1.38 -1.28; Si 0.36 -2.06 2.48; Si -1.41 2.96 0.52; W 0.59 2.71 1.88; Si 1.73 -2.83 0.48; Si 2.57 1.07 -1.90; Si -1.03 -2.98 -1.25"}}}, {"hop": 4, "cell": 3, "between_sites_of": "W", "no_binding": "The guest's places with and without the vacancy are 1.3 Å apart, so the difference between two sites might count as binding.", "doubts": ["Some of these results are doubtful; see the notes after them."], "barrier_eV": {"r²SCAN": 1.34, "PBEsol": 1.23, "RPBE": 1.08}, "end_over_start_eV": {"r²SCAN": 0.57, "PBEsol": 0.4, "RPBE": 0.39}, "substitution_energy_eV": {"r²SCAN": 0.4, "PBEsol": 0.27, "RPBE": 0.3}, "barrier_of_the_host's_own_atom_eV": {"r²SCAN": 2.56, "PBEsol": 2.48, "RPBE": 2.4}, "vacancy's_formation_energy_with_no_guest_eV": {"r²SCAN": 1.39, "PBEsol": 1.53, "RPBE": 1.28}, "log10_of_the_hop's_rate_per_s": {"100 °C": {"r²SCAN": -5.2, "PBEsol": -3.7, "RPBE": -1.7, "spread": 3.5}, "400 °C": {"r²SCAN": 3.1, "PBEsol": 4.0, "RPBE": 5.1, "spread": 2.0}}, "in_r²SCAN": {"with_no_vacancy": {"distance_from_the_site_Å": 0.7, "neighbours": {"Si": {"count": 10, "shortest_Å": 2.75, "mean_Å": 2.92}, "W": {"count": 6, "shortest_Å": 3.03, "mean_Å": 3.45}}, "charge_e": 1.52, "volume_Å³": 13.4, "moment_μB": 0.0}, "at_the_start": {"neighbours": {"Si": {"count": 10, "shortest_Å": 2.66, "mean_Å": 2.93}, "W": {"count": 4, "shortest_Å": 3.11, "mean_Å": 3.48}}, "charge_e": 1.57, "volume_Å³": 14.0, "moment_μB": 0.0, "atoms_near": "Si 1.98 -1.73 -0.34; Si -2.25 0.01 -1.67; Si 0.08 2.39 1.48; Si -2.72 -0.30 0.64; Si -1.29 0.59 2.52; Si -1.18 2.19 -1.67; Si 1.46 1.16 -2.38; Si -0.20 -2.73 -1.34; Si -0.97 -2.78 0.88; W 3.02 0.57 -0.48; Si 2.19 1.56 1.69; W 1.00 3.12 -0.79; Si 0.88 -0.98 -3.22; W 2.56 -0.81 2.23"}, "at_the_top": {"neighbours": {"Si": {"count": 10, "shortest_Å": 2.74, "mean_Å": 2.98}, "W": {"count": 3, "shortest_Å": 3.11, "mean_Å": 3.46}}, "charge_e": 1.58, "volume_Å³": 14.6, "moment_μB": 0.0, "atoms_near": "Si 1.44 -0.14 2.32; Si -2.37 -1.37 0.05; Si 2.02 1.71 0.96; Si -0.91 -0.94 2.51; Si -0.80 1.40 -2.33; Si -1.65 -0.94 -2.16; W 1.46 2.35 -1.41; Si 1.61 0.14 -2.70; Si -1.01 1.62 2.53; Si 2.09 -2.47 -0.63; Si -3.00 0.72 1.26; W 3.25 -0.18 -0.82"}, "moving_most_across_the_top": "the guest", "at_the_end": {"neighbours": {"Si": {"count": 10, "shortest_Å": 2.65, "mean_Å": 2.8}, "W": {"count": 3, "shortest_Å": 3.18, "mean_Å": 3.3}}, "charge_e": 1.43, "volume_Å³": 13.2, "moment_μB": 0.0}, "jump_Å": 2.32, "neighbours_left_behind": 7, "other_atoms_that_moved_over_1_Å": ["Si 2.2", "Si 1.2", "Si 1.1"], "band": [[0.0, 0.0], [0.0, 0.09], [0.6, 0.66], [1.0, 0.81], [1.1, 0.56], [0.5, 1.09], [0.2, 0.68], [1.2, 1.24], [1.9, 1.02], [2.1, 0.7], [2.3, 0.4]], "moved_with_spin": false, "rise_in_the_cell's_pressure_from_start_to_top_GPa": 0.62, "estimated_change_at_a_relaxed_volume_eV": {"barrier": -0.02}}, "notes_on_the_results": {"doubts": ["At the start, a host atom lies over 1 Å from its place in the hop of the host's own atom."]}}], "run_times": ["r²SCAN relaxations and elastic bands in our DFT code, for a hop into a vacancy, 4 runs (107 atoms): 31 to 55 s each on one H200.", "searches for lower electronic states, and single points in r²SCAN, PBEsol and RPBE, in our DFT code, 6 runs (107 to 108 atoms): 21 to 77 s each on one H200.", "a search for paths on the learned potential PET-MAD-S 1.6, 4 runs (107 atoms): 64 to 880 s each on 4 vCPUs (AMD EPYC).", "r²SCAN relaxations and elastic bands in our DFT code, for a hop into a vacancy, 4 runs (107 atoms): 18 to 161 s each on one H100.", "searches for lower electronic states, and single points in r²SCAN, PBEsol and RPBE, in our DFT code, 9 runs (107 to 108 atoms): 25 to 67 s each on one H100.", "r²SCAN relaxations in our DFT code, of a guest on the host's site, 4 runs (108 atoms): 144 to 240 s each on 8 vCPUs (AMD EPYC 9755).", "r²SCAN relaxation of an element's crystal in our DFT code, 2 runs (1 to 2 atoms): 9 to 22 s each on 8 vCPUs (AMD EPYC).", "PBEsol relaxation of an element's crystal in our DFT code, 2 runs (1 to 2 atoms): 7 to 14 s each on 8 vCPUs (AMD EPYC).", "RPBE relaxation of an element's crystal in our DFT code, 2 runs (1 to 2 atoms): 8 to 13 s each on 8 vCPUs (AMD EPYC)."]}